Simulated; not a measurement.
{"formula": "La3IrPd2Sn3", "space_group": "P-62m", "property": "plasma frequency and Fermi velocity", "method": {"name": "r²SCAN", "program": "The DFT code and BoltzTraP2 26.3.1", "known_error": "In our tests on 28 metals, its plasma frequencies missed the measured ones by 13% in the median and were mostly too high, most of all in the magnets Fe and FeSn, at 1.7 and 2.6 times the measured."}, "notes": ["BoltzTraP2 interpolated the bands from 108 irreducible k-points. The sums over the Fermi surface are at 300 K, without spin–orbit coupling. The plasma frequency is Drude's, unscreened. All electrons are taken to have one mean free path λ, which isn't calculated. Correlations that make electrons heavier are left out."], "values": {"plasma_frequency_eV": 2.61, "rms_fermi_velocity_1e5_m_per_s": 4.3, "resistivity_times_mean_free_path_1e-16_ohm_m2": 32.6, "lowest_plasma_frequency_eV": 2.32, "highest_plasma_frequency_eV": 3.12, "resistivity_times_mean_free_path_along_best_axis_1e-16_ohm_m2": 23.0, "resistivity_times_mean_free_path_along_worst_axis_1e-16_ohm_m2": 41.2}, "structure": {"cell": {"a": 7.672, "c": 4.19}, "sites": [["La", "3f", 0.4106, 0, 0], ["Ir", "1a", 0, 0, 0], ["Pd", "2d", "1/3", "2/3", 0.5], ["Sn", "3g", 0.7558, 0, 0.5]], "relaxed_in": "r²SCAN", "starting_structure": "a calculated one from the Open Quantum Materials Database"}, "ground_state": {"method": "r²SCAN", "program": "dft", "energy_above_hull_meV_per_atom": 0, "magnetic_order": "none"}, "notes_on_the_results": {"notes": ["The plasma frequency is 2.32 eV in the ab plane and 3.12 along c, with a root mean square of 2.61. On their own k-mesh, these sums have 0.33 states per eV and atom at the Fermi level.", "The resistivity times λ is 41.2 × 10⁻¹⁶ Ω m² in the ab plane and 23.0 along c, with a harmonic mean of 32.6."]}, "run_times": {"this_property": ["r²SCAN single point with band energies (9 atoms, 250 k-points, bands at 42 k-points): 22 s on 4 vCPUs (AMD EPYC).", "r²SCAN single point with band energies, 2 runs (9 atoms, 250 k-points): 16 s (bands at 108 k-points) and 35 s (bands at 320 k-points) on 16 vCPUs (AMD EPYC).", "BoltzTraP2, band interpolation and Boltzmann transport, 2 runs (9 atoms, 5 bands): 4 s (42 irreducible k-points) and 4 s (108 irreducible k-points) on 4 vCPUs (AMD EPYC).", "Together these used 16 vCPU-minutes."]}}